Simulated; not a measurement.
{"formula": "Sr2Pd3CuSn4", "space_group": "P-4m2", "property": "surface energy and work function", "of": {"face": "(0 0 1)", "terminations": ["half a plane of Sr, with Sn at 1.33 Å beneath it as cut", "half a plane of Sr, with Pd at 1.35 Å beneath it as cut"]}, "method": {"name": "r²SCAN on a slab", "program": "dft", "known_error": "In our r²SCAN tests, work functions were 0.2 eV too low on average and up to 0.7 (37 faces of 16 crystals), and five elements' mean surface energies within 21% of measurement; compounds' are untested."}, "notes": ["The surface stress is rough: in our test on one face of a metal, it went from 0.8 to 1.9 N/m with the mesh and the thickness.", "The cut leaves half of one plane on each side, and a face that ends in a whole plane can have very different values.", "The cut breaks 18.8 Sr–Sn (3.52 to 3.61 Å), 14.1 Sr–Pd (3.50 to 3.53 Å), 4.7 Pd–Sn (2.68 Å) and 4.7 Sr–Cu (3.50 Å) bonds per nm², for the two new faces together.", "The slab's two sides differ, so its energy and stress are their means, and any pair of numbers is in the order of the terminations.", "The slab is bare and stoichiometric. A learned potential (PET-OMat) chose its cut and starting positions, from which r²SCAN relaxed it, with its middle held. A reconstruction may have been missed, and no other thickness was tried.", "The values leave out spin–orbit coupling."], "structure": {"cell": {"a": 4.607, "c": 10.844}, "sites": [["Sr", "2g", 0, 0.5, 0.2432], ["Pd", "1a", 0, 0, 0], ["Pd", "2g", 0, 0.5, 0.6323], ["Cu", "1b", 0.5, 0.5, 0], ["Sn", "1c", 0.5, 0.5, 0.5], ["Sn", "1d", 0, 0, 0.5], ["Sn", "2g", 0, 0.5, 0.8796]], "relaxed_in": "r²SCAN", "starting_structure": "a calculated one from the Alexandria database", "slab": {"atoms": 20, "thickness_A": 10.8, "surface_cell": {"a": 4.61, "b": 9.21, "gamma": 90.0}}}, "values": {"mean_surface_energy_J_per_m2": 1.0, "work_function_eV": [2.44, 2.37], "mean_tensile_surface_stress_averaged_over_directions_N_per_m": -0.2, "outer_atoms_move_out_from_slab_middle_A": [{"Sr": -0.4}, {"Sr": -0.37}]}, "ground_state": {"method": "r²SCAN", "program": "dft", "energy_above_hull_meV_per_atom": 16, "magnetic_order": "none"}, "notes_on_the_results": {"notes": ["Another cut of this face gives 1.01 J/m², as the mean of its two sides."]}, "run_times": {"this_property": ["The learned potential PET-OMat, first guess at the structure, which DFT may not use (10 atoms): 11 s on 4 vCPUs (AMD EPYC).", "The learned potential PET-OMat, screening and relaxations of candidate slabs, 3 runs (at most 112 atoms): from 35 s (1 face) to 4.3 min (13 faces) on 16 vCPUs (AMD EPYC), summing to 5.5 min.", "r²SCAN relaxation in a fixed cell, 4 runs (cell with vacuum): from 99 s (10 atoms, 64 k-points, 4 steps) to 15 min (40 atoms, 18 k-points, 13 steps) on 16 vCPUs (AMD EPYC), summing to 26 min.", "r²SCAN single point, 7 runs: from 14 s (10 atoms, 864 k-points) to 3.4 min (40 atoms, 45 k-points, cell with vacuum) on 16 vCPUs (AMD EPYC), summing to 12 min.", "r²SCAN single point (10 atoms, 144 k-points, cell with vacuum): 98 s on 4 vCPUs (AMD EPYC).", "Together these used 12 vCPU-hours.", "These runs were for 4 cuts of its faces together."]}}